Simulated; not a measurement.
{"formula": "KInBr4", "space_group": "Pnna", "property": "infrared spectrum", "method": {"name": "r²SCAN+rVV10, from the harmonic vibrations at Γ and the Born charges, with the response to a field in r²SCAN", "program": "dft", "known_error": "In our tests of r²SCAN on 200 measured infrared and Raman lines of 41 crystals, half of the frequencies were within 1.6% and nine in ten within 7%, soft ones worst, but no intensity was compared with a measurement."}, "notes": ["By symmetry, the optical modes are 8Ag + 9B1g + 10B2g + 9B3g, seen in Raman spectra alone; 8B1u + 9B2u + 8B3u, seen in infrared spectra alone; and 8Au, seen in neither.", "Only a few kinds of bond are examined in naming a mode's motion, so it may also stretch others.", "The lines are at their harmonic, transverse frequencies. Stability away from Γ wasn't calculated. Intensities are areas, averaged over directions and for a mole of the formula as it's written. A relative one has the largest as 100, and is null where symmetry forbids the line. Brackets give the direction of the field that is absorbed. Only the main shares of the kinetic energy are given.", "The remaining notes are on the crystal's structure and ground state.", "The gap of a halide in r²SCAN+rVV10 is typically 25 to 35% too narrow, by our tests."], "caution": "Some of these results are doubtful; see the notes after them.", "values": {"infrared_active_lines": 25, "strongest_line_cm-1": 226, "its_intensity_km_per_mol": 84.7, "total_intensity_km_per_mol": 442, "highest_polar_longitudinal_frequency_cm-1": 252, "lines": [{"frequency_cm-1": 22, "symmetry": "B3g", "relative_intensity": null, "raman_active": true, "kinetic_energy": "Br 72%, In 27%", "motion": "shifts InBr₄ groups"}, {"frequency_cm-1": 23, "symmetry": "B2g", "relative_intensity": null, "raman_active": true, "kinetic_energy": "Br 77%, In 18%", "motion": "shifts InBr₄ groups"}, {"frequency_cm-1": 28, "symmetry": "B3g", "relative_intensity": null, "raman_active": true, "kinetic_energy": "Br 72%, In 21%", "motion": "shifts InBr₄ groups"}, {"frequency_cm-1": 29, "symmetry": "B2g", "relative_intensity": null, "raman_active": true, "kinetic_energy": "Br 72%, K 23%", "motion": "turns InBr₄ groups"}, {"frequency_cm-1": 31, "symmetry": "B2u (∥ b)", "relative_intensity": 2, "raman_active": false, "kinetic_energy": "Br 88%", "motion": "turns InBr₄ groups"}, {"frequency_cm-1": 32, "symmetry": "B3u (∥ a)", "relative_intensity": 3, "raman_active": false, "kinetic_energy": "Br 87%", "motion": "turns InBr₄ groups"}, {"frequency_cm-1": 33, "symmetry": "Ag", "relative_intensity": null, "raman_active": true, "kinetic_energy": "Br 91%", "motion": "turns InBr₄ groups"}, {"frequency_cm-1": 34, "symmetry": "Au", "relative_intensity": null, "raman_active": false, "kinetic_energy": "Br 66%, In 34%", "motion": "shifts InBr₄ groups"}, {"frequency_cm-1": 37, "symmetry": "B1g", "relative_intensity": null, "raman_active": true, "kinetic_energy": "Br 83%"}, {"frequency_cm-1": 41, "symmetry": "B2g", "relative_intensity": null, "raman_active": true, "kinetic_energy": "Br 63%, In 33%", "motion": "shifts InBr₄ groups"}, {"frequency_cm-1": 42, "symmetry": "Ag", "relative_intensity": null, "raman_active": true, "kinetic_energy": "Br 65%, In 34%", "motion": "shifts InBr₄ groups"}, {"frequency_cm-1": 43, "symmetry": "B2u (∥ b)", "relative_intensity": 0, "raman_active": false, "kinetic_energy": "Br 95%", "motion": "turns InBr₄ groups"}, {"frequency_cm-1": 44, "symmetry": "B3u (∥ a)", "relative_intensity": 0, "raman_active": false, "kinetic_energy": "Br 97%", "motion": "turns InBr₄ groups"}, {"frequency_cm-1": 47, "symmetry": "B2u (∥ b)", "relative_intensity": 7, "raman_active": false, "kinetic_energy": "Br 68%, In 31%"}, {"frequency_cm-1": 49, "symmetry": "Au", "relative_intensity": null, "raman_active": false, "kinetic_energy": "Br 98%", "motion": "turns InBr₄ groups"}, {"frequency_cm-1": 49, "symmetry": "B2g", "relative_intensity": null, "raman_active": true, "kinetic_energy": "Br 89%", "motion": "turns InBr₄ groups"}, {"frequency_cm-1": 49, "symmetry": "B3g", "relative_intensity": null, "raman_active": true, "kinetic_energy": "Br 79%, In 21%"}, {"frequency_cm-1": 50, "symmetry": "B1g", "relative_intensity": null, "raman_active": true, "kinetic_energy": "Br 66%, In 31%"}, {"frequency_cm-1": 50, "symmetry": "B1u (∥ c)", "relative_intensity": 5, "raman_active": false, "kinetic_energy": "Br 93%"}, {"frequency_cm-1": 54, "symmetry": "B3u (∥ a)", "relative_intensity": 3, "raman_active": false, "kinetic_energy": "Br 65%, In 33%", "motion": "shifts InBr₄ groups"}, {"frequency_cm-1": 55, "symmetry": "B1u (∥ c)", "relative_intensity": 0, "raman_active": false, "kinetic_energy": "Br 72%, K 16%"}, {"frequency_cm-1": 57, "symmetry": "B2u (∥ b)", "relative_intensity": 3, "raman_active": false, "kinetic_energy": "Br 68%, In 17%"}, {"frequency_cm-1": 59, "symmetry": "B1g", "relative_intensity": null, "raman_active": true, "kinetic_energy": "Br 86%", "motion": "bends InBr₄ groups"}, {"frequency_cm-1": 63, "symmetry": "B1u (∥ c)", "relative_intensity": 9, "raman_active": false, "kinetic_energy": "Br 72%, K 28%", "motion": "bends InBr₄ groups"}, {"frequency_cm-1": 63, "symmetry": "B3g", "relative_intensity": null, "raman_active": true, "kinetic_energy": "Br 88%", "motion": "turns InBr₄ groups"}, {"frequency_cm-1": 64, "symmetry": "Au", "relative_intensity": null, "raman_active": false, "kinetic_energy": "Br 86%", "motion": "bends InBr₄ groups"}, {"frequency_cm-1": 64, "symmetry": "Ag", "relative_intensity": null, "raman_active": true, "kinetic_energy": "Br 80%, K 18%", "motion": "bends InBr₄ groups"}, {"frequency_cm-1": 65, "symmetry": "B2g", "relative_intensity": null, "raman_active": true, "kinetic_energy": "Br 57%, In 32%", "motion": "bends InBr₄ groups"}, {"frequency_cm-1": 68, "symmetry": "B1g", "relative_intensity": null, "raman_active": true, "kinetic_energy": "Br 94%", "motion": "bends InBr₄ groups"}, {"frequency_cm-1": 69, "symmetry": "Ag", "relative_intensity": null, "raman_active": true, "kinetic_energy": "Br 89%", "motion": "bends InBr₄ groups"}, {"frequency_cm-1": 71, "symmetry": "B1u (∥ c)", "relative_intensity": 0, "raman_active": false, "kinetic_energy": "Br 80%", "motion": "bends InBr₄ groups"}, {"frequency_cm-1": 73, "symmetry": "B3u (∥ a)", "relative_intensity": 5, "raman_active": false, "kinetic_energy": "Br 80%, In 19%", "motion": "bends InBr₄ groups"}, {"frequency_cm-1": 74, "symmetry": "Au", "relative_intensity": null, "raman_active": false, "kinetic_energy": "Br 83%", "motion": "bends InBr₄ groups"}, {"frequency_cm-1": 78, "symmetry": "B2g", "relative_intensity": null, "raman_active": true, "kinetic_energy": "Br 59%, K 24%, In 17%", "motion": "bends InBr₄ groups"}, {"frequency_cm-1": 79, "symmetry": "B1g", "relative_intensity": null, "raman_active": true, "kinetic_energy": "Br 89%", "motion": "bends InBr₄ groups"}, {"frequency_cm-1": 80, "symmetry": "Ag", "relative_intensity": null, "raman_active": true, "kinetic_energy": "Br 90%", "motion": "bends InBr₄ groups"}, {"frequency_cm-1": 81, "symmetry": "B2u (∥ b)", "relative_intensity": 2, "raman_active": false, "kinetic_energy": "Br 65%, K 20%", "motion": "bends InBr₄ groups"}, {"frequency_cm-1": 81, "symmetry": "B3g", "relative_intensity": null, "raman_active": true, "kinetic_energy": "Br 86%", "motion": "bends InBr₄ groups"}, {"frequency_cm-1": 89, "symmetry": "Au", "relative_intensity": null, "raman_active": false, "kinetic_energy": "Br 89%", "motion": "bends InBr₄ groups"}, {"frequency_cm-1": 92, "symmetry": "B3u (∥ a)", "relative_intensity": 2, "raman_active": false, "kinetic_energy": "Br 83%, In 15%", "motion": "bends InBr₄ groups"}, {"frequency_cm-1": 96, "symmetry": "B3g", "relative_intensity": null, "raman_active": true, "kinetic_energy": "Br 81%", "motion": "bends InBr₄ groups"}, {"frequency_cm-1": 99, "symmetry": "B2u (∥ b)", "relative_intensity": 26, "raman_active": false, "kinetic_energy": "K 85%"}, {"frequency_cm-1": 106, "symmetry": "B1g", "relative_intensity": null, "raman_active": true, "kinetic_energy": "K 87%"}, {"frequency_cm-1": 108, "symmetry": "B2g", "relative_intensity": null, "raman_active": true, "kinetic_energy": "K 61%, Br 36%"}, {"frequency_cm-1": 110, "symmetry": "B1u (∥ c)", "relative_intensity": 34, "raman_active": false, "kinetic_energy": "K 59%, Br 40%"}, {"frequency_cm-1": 112, "symmetry": "B2g", "relative_intensity": null, "raman_active": true, "kinetic_energy": "K 64%, Br 36%"}, {"frequency_cm-1": 113, "symmetry": "B2u (∥ b)", "relative_intensity": 29, "raman_active": false, "kinetic_energy": "K 66%, Br 29%"}, {"frequency_cm-1": 117, "symmetry": "Au", "relative_intensity": null, "raman_active": false, "kinetic_energy": "K 78%, Br 20%"}, {"frequency_cm-1": 117, "symmetry": "B3u (∥ a)", "relative_intensity": 72, "raman_active": false, "kinetic_energy": "K 85%"}, {"frequency_cm-1": 117, "symmetry": "B1u (∥ c)", "relative_intensity": 10, "raman_active": false, "kinetic_energy": "K 77%, Br 22%"}, {"frequency_cm-1": 119, "symmetry": "B1g", "relative_intensity": null, "raman_active": true, "kinetic_energy": "K 81%, Br 18%"}, {"frequency_cm-1": 120, "symmetry": "Ag", "relative_intensity": null, "raman_active": true, "kinetic_energy": "K 70%, Br 30%"}, {"frequency_cm-1": 120, "symmetry": "B3g", "relative_intensity": null, "raman_active": true, "kinetic_energy": "K 80%, Br 16%"}, {"frequency_cm-1": 191, "symmetry": "Au", "relative_intensity": null, "raman_active": false, "kinetic_energy": "Br 100%", "motion": "stretches In–Br symmetrically"}, {"frequency_cm-1": 192, "symmetry": "B1g", "relative_intensity": null, "raman_active": true, "kinetic_energy": "Br 100%", "motion": "stretches In–Br symmetrically"}, {"frequency_cm-1": 194, "symmetry": "Ag", "relative_intensity": null, "raman_active": true, "kinetic_energy": "Br 99%", "motion": "stretches In–Br symmetrically"}, {"frequency_cm-1": 194, "symmetry": "B1u (∥ c)", "relative_intensity": 0, "raman_active": false, "kinetic_energy": "Br 99%", "motion": "stretches In–Br symmetrically"}, {"frequency_cm-1": 216, "symmetry": "B2u (∥ b)", "relative_intensity": 56, "raman_active": false, "kinetic_energy": "Br 57%, In 43%", "motion": "stretches In–Br antisymmetrically"}, {"frequency_cm-1": 218, "symmetry": "B3g", "relative_intensity": null, "raman_active": true, "kinetic_energy": "Br 58%, In 42%", "motion": "stretches In–Br antisymmetrically"}, {"frequency_cm-1": 220, "symmetry": "B2g", "relative_intensity": null, "raman_active": true, "kinetic_energy": "Br 61%, In 39%", "motion": "stretches In–Br antisymmetrically"}, {"frequency_cm-1": 224, "symmetry": "B3u (∥ a)", "relative_intensity": 85, "raman_active": false, "kinetic_energy": "Br 56%, In 44%", "motion": "stretches In–Br antisymmetrically"}, {"frequency_cm-1": 225, "symmetry": "Ag", "relative_intensity": null, "raman_active": true, "kinetic_energy": "Br 56%, In 44%", "motion": "stretches In–Br antisymmetrically"}, {"frequency_cm-1": 226, "symmetry": "B1u (∥ c)", "relative_intensity": 100, "raman_active": false, "kinetic_energy": "Br 54%, In 45%", "motion": "stretches In–Br antisymmetrically"}, {"frequency_cm-1": 229, "symmetry": "Au", "relative_intensity": null, "raman_active": false, "kinetic_energy": "Br 58%, In 42%", "motion": "stretches In–Br antisymmetrically"}, {"frequency_cm-1": 238, "symmetry": "B2g", "relative_intensity": null, "raman_active": true, "kinetic_energy": "Br 50%, In 50%", "motion": "stretches In–Br antisymmetrically"}, {"frequency_cm-1": 240, "symmetry": "B1g", "relative_intensity": null, "raman_active": true, "kinetic_energy": "Br 53%, In 46%", "motion": "stretches In–Br antisymmetrically"}, {"frequency_cm-1": 242, "symmetry": "B2u (∥ b)", "relative_intensity": 37, "raman_active": false, "kinetic_energy": "Br 52%, In 48%", "motion": "stretches In–Br antisymmetrically"}, {"frequency_cm-1": 243, "symmetry": "B3u (∥ a)", "relative_intensity": 31, "raman_active": false, "kinetic_energy": "Br 50%, In 50%", "motion": "stretches In–Br antisymmetrically"}, {"frequency_cm-1": 247, "symmetry": "B3g", "relative_intensity": null, "raman_active": true, "kinetic_energy": "In 51%, Br 49%", "motion": "stretches In–Br antisymmetrically"}]}, "structure": {"cell": {"a": 7.864, "b": 10.199, "c": 10.325}, "sites": [["K", "4d", 0.177, 0.25, 0.25], ["In", "4c", 0.25, 0, 0.6793], ["Br", "8e", 0.0049, 0.546, 0.3208], ["Br", "8e", 0.1521, 0.6923, 0.9549]], "relaxed_in": "r²SCAN+rVV10", "starting_structure": "a measured one from the Crystallography Open Database"}, "ground_state": {"method": "r²SCAN+rVV10", "program": "dft", "energy_above_hull_meV_per_atom": 0, "magnetic_order": "none"}, "notes_on_the_results": {"notes": ["The second strongest line, at 224 cm⁻¹, is 85% as strong as the strongest, so a small error could make them change places.", "The Born charges, as means over directions and each element's atoms, are 1.23 for K, 2.57 for In and −0.95 for Br. A line's dipole needn't follow from the mean Born charges, since their principal values run from −1.64 to −0.57 for Br."]}, "run_times": {"this_property": ["r²SCAN+rVV10 finite-difference Γ-point phonons with their ground state (24 atoms, 3×3×3 k-mesh): 92 s on 16 vCPUs (AMD EPYC).", "r²SCAN DFPT permittivity and Born charges with their ground state (24 atoms, 3×3×3 k-mesh, further k-points of its own for the field's response): 29 s on 16 vCPUs (AMD EPYC).", "Together these used 32 vCPU-minutes."]}}